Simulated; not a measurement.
{"what": "The passage of one Rh atom through monolayer h-BN with a 21.8° tilt boundary of pentagons and heptagons, with B–B bonds.", "series": ["Metals through monolayer h-BN with a 21.8° tilt boundary of pentagons and heptagons, with B–B bonds (the metal changes)", "Rh through openings in monolayer h-BN (the opening changes)"], "method": "Plane-wave PAW DFT in our DFT code, with a smooth cutoff about 510 eV, Gaussian smearing of 0.01 eV, a dipole correction and a search for lower electronic states at each minimum and top. Structures, and every value that names no other method, are from r²SCAN+rVV10 on Γ alone, at its own lattice constant. The values of HSE06+rVV10, rev-vdW-DF2, RPBE are single points at those structures, and not their own minima or saddles. HSE06's rVV10 has our DFT code's own fitted damping. RPBE has no dispersion. The periodic cell is neutral, with one guest, and the sheet free-standing, with no substrate, metal film or field. Energies are static, with no zero-point or thermal terms, and with collinear spin and no spin–orbit coupling.", "search": "The learned potential PET-MAD-S 1.6 proposed the structures: it dropped the atom on up to ten spots of each face (or of one, where they're alike) and put it at 16 random places in the sheet, all within 2.3 Å of the defect's middle, and relaxed 14 ways through, of which 2 had their minima relaxed in DFT. The minima and tops given here were then relaxed in r²SCAN+rVV10, with every atom free and the cell fixed, the tops by a climbing elastic band. The atom was also dropped into the widest channel in r²SCAN+rVV10 itself. The path is the lowest over all those hops, which may be joined through copies by symmetry. Hops that looked far lower than the highest weren't climbed. No path was tried on which the atom stays behind in place of one of the sheet's, so a lower route may exist.", "lab_check": "The barriers are unchecked, as we found no measured one for a metal's passage through a known opening. Against related measurements, mostly on supported sheets or bulk crystals, r²SCAN+rVV10 missed two of our marks. Taking a top under the free atom's energy plus 0.3 eV as passable, it gave 4 of 5 reported outcomes (3 of them inferred with DFT's help), but not the only one that was blocked, Au at bilayer silica. For K on graphene it gave a binding 46% (0.46 eV) stronger, and a height just over 7% lower, than those on graphite, against marks of 25% and 7%. It met our marks on 6 bond lengths in graphene's holes (1.2% off on average; 4 are EXAFS fits of N-doped carbon powders) and on adatoms' sites and magnetism (5 of 6 right, but not Co's site).", "known_errors": "The search can miss a lower path or minimum. A second one, with other random starts and twice the effort, moved 5 of 58 random cases' barriers by over 0.1 eV: one down by 0.4 eV (53%), and four up by 8 to 14%. Another learned potential led DFT to a barrier over 0.1 eV lower in 2 of 27 (by 4 to 5%), and to such a deeper minimum in 1 of 28 (by 7% of its binding). Cells about twice as large moved 10 barriers by 0.05 eV on average (1.5% of their mean, but 45% of the smallest), and their binding energies by up to 7%, though the cases that depend most on the k-mesh weren't among them. In 4 cases VASP, on the same structures, differed by up to 0.02 eV in the barrier (at most 8%) and up to 0.13 eV in the binding energy (29% of that one).", "definitions": "A minimum counts if the guest has pulled none of the sheet's atoms from its place and lies within 3.1 Å of the defect's axis, or else only where no other was found. A landing is the lowest such one that an atom dropped from that side relaxed into, which can lie within the sheet, or at which the proposed paths stopped at over 0.5 Å from the middle on that side, if the way from there has the same top. A barrier is the path's top over that landing, so it leaves out the energy to get away again afterwards. The binding energy is the free atom's and the empty sheet's, less that of the deepest minimum that counts, which needn't lie on the path. A height is over the sheet's middle plane, as that lies about the atom. The solid metal is fcc Rh.", "empty_sheet": {"cell": "B48N48", "unstrained_lattice_constant_A": 2.499, "faces_are_alike": false, "widest_straight_channel_radius_to_the_nuclei_A": 1.59, "buckling_A": 2.13, "cell_moment_muB": {"r²SCAN+rVV10": 0.0, "HSE06+rVV10": 0.0, "rev-vdW-DF2": 0.0, "RPBE": 0.0}, "highest_filled_and_lowest_empty_level_from_the_upper_vacuum_eV": {"r²SCAN+rVV10": [-5.38, -2.05], "HSE06+rVV10": [-5.95, -1.81]}, "about": "The cell holds two opposed boundaries, 9.7 Å apart, and its sides were relaxed before the guest came. The second has the other element's like bonds, and the levels can be its."}, "free_atom_moment_muB": {"r²SCAN+rVV10": 3.0, "HSE06+rVV10": 3.0, "rev-vdW-DF2": 3.0, "RPBE": 3.0}, "energies": {"barrier_from_above_eV": {"r²SCAN+rVV10": 3.21, "HSE06+rVV10": 3.45, "rev-vdW-DF2": 3.06, "RPBE": 3.15}, "barrier_from_below_eV": {"r²SCAN+rVV10": 2.65, "HSE06+rVV10": 3.12, "rev-vdW-DF2": 2.44, "RPBE": 2.29}, "binding_energy_eV": {"r²SCAN+rVV10": 2.35, "HSE06+rVV10": 2.0, "rev-vdW-DF2": 2.72, "RPBE": 2.13}, "top_over_the_free_atom_eV": {"r²SCAN+rVV10": 0.85, "HSE06+rVV10": 1.45, "rev-vdW-DF2": 0.35, "RPBE": 1.02}, "deepest_minimum_over_the_solid_metal_eV": {"r²SCAN+rVV10": 3.43}, "top_over_the_solid_metal_eV": {"r²SCAN+rVV10": 6.64}, "deepest_minimum_over_an_adatom_on_the_perfect_sheet_eV": {"r²SCAN+rVV10": -1.35, "HSE06+rVV10": -1.05, "rev-vdW-DF2": -1.39, "RPBE": -1.53}, "top_over_an_adatom_on_the_perfect_sheet_eV": {"r²SCAN+rVV10": 1.86, "HSE06+rVV10": 2.4, "rev-vdW-DF2": 1.67, "RPBE": 1.62}}, "agreement": {"barrier_from_above": "The 4 functionals span 0.39 eV (12% of r²SCAN+rVV10's value), and agree on the sign.", "binding_energy": "The 4 functionals span 0.72 eV (31% of r²SCAN+rVV10's value), and agree on the sign.", "top_over_the_free_atom": "The 4 functionals span 1.10 eV (129% of r²SCAN+rVV10's value), and agree on the sign."}, "rates": {"about": "log₁₀ of the passages a second of an atom at the upper landing, by Arrhenius's law with an assumed, and not calculated, attempt frequency of 10¹³ per second. It leaves out getting away on the far side, and the atom's leaving by easier ways.", "at_100_C": {"r²SCAN+rVV10": -30.4, "HSE06+rVV10": -33.6, "rev-vdW-DF2": -28.3, "RPBE": -29.5, "spread_in_decades": 5.3}, "at_400_C": {"r²SCAN+rVV10": -11.0, "HSE06+rVV10": -12.8, "rev-vdW-DF2": -9.9, "RPBE": -10.6, "spread_in_decades": 2.9}}, "landing_from_above": {"height_A": 2.04, "nearest_neighbours_A": {"B": [1.97, 1.97]}, "guest_hirshfeld_moment_muB": 0.88, "guest_bader_charge_e": -0.38, "largest_move_of_a_sheet_atom_A": 0.52, "cell_moment_muB": {"r²SCAN+rVV10": 1.0, "HSE06+rVV10": 1.0, "rev-vdW-DF2": 1.0, "RPBE": 1.0}, "highest_filled_and_lowest_empty_level_from_the_upper_vacuum_eV": {"r²SCAN+rVV10": [-4.82, -3.16], "HSE06+rVV10": [-5.22, -2.53]}}, "landing_from_below": {"height_A": -1.67, "nearest_neighbours_A": {"B": [2.22, 2.25, 2.25], "N": [2.26, 2.27]}, "guest_hirshfeld_moment_muB": 0.91, "guest_bader_charge_e": 0.2, "largest_move_of_a_sheet_atom_A": 0.05, "cell_moment_muB": {"r²SCAN+rVV10": 1.0, "HSE06+rVV10": 1.0, "rev-vdW-DF2": 1.0, "RPBE": 1.0}, "highest_filled_and_lowest_empty_level_from_the_upper_vacuum_eV": {"r²SCAN+rVV10": [-4.65, -3.12], "HSE06+rVV10": [-5.35, -2.74]}}, "top_of_the_path": {"height_A": 0.34, "nearest_neighbours_A": {"N": [1.91, 2.33], "B": [1.95, 1.99, 2.04, 2.28]}, "guest_hirshfeld_moment_muB": 0.59, "guest_bader_charge_e": -0.14, "sheet_bonds_opened": ["B–B from 1.66 to 2.20 Å", "B–N from 1.52 to 3.00 Å"], "largest_move_of_a_sheet_atom_A": 1.46, "cell_moment_muB": {"r²SCAN+rVV10": 1.0, "HSE06+rVV10": 1.0, "rev-vdW-DF2": 1.0, "RPBE": 1.0}, "highest_filled_and_lowest_empty_level_from_the_upper_vacuum_eV": {"r²SCAN+rVV10": [-4.9, -3.7], "HSE06+rVV10": [-5.49, -3.19]}, "energy_of_bending_the_sheet_alone_eV": 6.85}, "path": {"about": "From above to below, in r²SCAN+rVV10. Energies count from the landing from above, and the images' include the smearing's entropy.", "steps": [{"minimum_eV": 0.0, "height_A": 2.04, "nearest_neighbours_A": {"B": [1.97, 1.97]}}, {"hop": "climbed", "top_eV": 3.21, "images_height_A": [2.04, 1.87, 1.66, 1.42, 0.34, -0.93, -1.44, -1.63, -1.72], "images_eV": [0.0, 0.2, 1.19, 1.62, 3.21, 2.19, 1.46, 0.8, 0.71], "images_cell_moment_muB": [1.0, 1.0, 1.0, 1.0, 1.0, 1.0, 1.0, 1.0, 1.0]}, {"minimum_eV": 0.71, "height_A": -1.72, "nearest_neighbours_A": {"B": [2.26, 2.26], "N": [2.33, 2.34]}}, {"hop": "climbed", "top_eV": 0.89, "images_height_A": [-1.72, -1.78, -1.85, -1.73, -1.67], "images_eV": [0.71, 0.75, 0.89, 0.72, 0.56], "images_cell_moment_muB": [1.0, 1.0, 1.0, 1.0, 1.0]}, {"minimum_eV": 0.56, "height_A": -1.67, "nearest_neighbours_A": {"B": [2.22, 2.25, 2.25], "N": [2.26, 2.27]}}], "crosses_this_far_from_the_axis_A": 0.3, "higher_paths_tops_eV": [3.44]}, "structures": {"about": "Cartesian positions in Å, from r²SCAN+rVV10, of the guest and of 24 of the sheet's atoms about its way.", "cell": [[13.252, 0.0, 0.0], [0.0, 19.331, 0.0], [0.0, 0.0, 14.0]], "empty": ["N 2.84 1.18 1.08", "B 0.93 -3.14 0.40", "B 1.44 0.83 1.02", "B 1.44 -0.83 1.02", "N 0.45 -1.79 0.70", "B 3.67 0.00 1.03", "N 2.84 -1.18 1.08", "N 2.35 -3.44 0.35", "B 3.33 -2.42 0.64", "B -0.96 -1.41 0.66", "N -3.78 -1.18 1.08", "B -3.30 -2.42 0.64", "N -1.87 -2.55 0.48", "B -2.95 0.00 1.03", "N -1.51 0.00 0.80", "N -3.78 1.18 1.08", "B -3.30 2.42 0.64", "N 0.00 -4.20 0.11", "B -1.41 -3.88 0.17", "N -1.87 2.55 0.48", "B -1.41 3.88 0.17", "N 0.45 1.79 0.70", "B -0.96 1.41 0.66", "B 0.93 3.14 0.40"], "landing_from_above": ["Rh 0.68 0.01 2.97", "N 2.85 1.20 1.23", "B 0.94 -3.11 0.30", "B 1.42 1.05 1.48", "B 1.42 -1.04 1.49", "N 0.46 -1.78 0.70", "B 3.65 0.00 1.15", "N 2.85 -1.19 1.24", "N 2.36 -3.40 0.28", "B 3.32 -2.38 0.64", "B -0.95 -1.41 0.69", "N -3.78 -1.18 1.14", "B -3.30 -2.40 0.64", "N -1.87 -2.53 0.45", "B -2.95 0.00 1.09", "N -1.50 0.00 0.88", "N -3.78 1.18 1.13", "B -3.30 2.40 0.62", "N 0.00 -4.16 -0.01", "B -1.41 -3.86 0.10", "N -1.87 2.53 0.43", "B -1.41 3.86 0.08", "N 0.46 1.79 0.69", "B -0.95 1.41 0.68", "B 0.94 3.11 0.28"], "landing_from_below": ["Rh 2.40 -0.01 -0.80", "N 2.85 1.17 1.07", "B 0.92 -3.14 0.42", "B 1.42 0.81 1.05", "B 1.42 -0.81 1.05", "N 0.43 -1.81 0.73", "B 3.71 0.00 0.99", "N 2.85 -1.18 1.08", "N 2.35 -3.44 0.36", "B 3.33 -2.42 0.62", "B -0.97 -1.41 0.68", "N -3.78 -1.18 1.09", "B -3.30 -2.42 0.65", "N -1.88 -2.55 0.48", "B -2.95 0.00 1.04", "N -1.51 0.00 0.81", "N -3.78 1.18 1.09", "B -3.30 2.42 0.65", "N 0.00 -4.20 0.12", "B -1.41 -3.89 0.18", "N -1.88 2.55 0.48", "B -1.41 3.89 0.18", "N 0.43 1.81 0.73", "B -0.97 1.41 0.68", "B 0.92 3.14 0.41"], "top_of_the_path": ["Rh -0.18 -0.17 1.68", "N 2.79 1.13 1.05", "B 1.09 -3.45 0.80", "B 1.41 0.97 1.33", "B 1.58 -1.19 1.72", "N 0.69 -2.35 1.60", "B 3.66 -0.04 1.05", "N 2.95 -1.27 1.35", "N 2.48 -3.56 0.47", "B 3.41 -2.48 0.75", "B -0.72 -2.04 1.68", "N -3.73 -1.11 1.37", "B -3.23 -2.45 1.14", "N -1.81 -2.86 1.27", "B -3.07 0.24 1.53", "N -1.84 0.72 2.03", "N -3.92 1.29 1.03", "B -3.41 2.55 0.65", "N 0.06 -4.39 0.43", "B -1.35 -4.11 0.64", "N -2.00 2.83 0.74", "B -1.48 4.05 0.23", "N 0.38 2.05 1.26", "B -1.18 1.85 1.38", "B 0.87 3.28 0.63"]}, "run_times": ["relaxation with r²SCAN+rVV10 in our DFT code (2 atoms): 4 s on 8 vCPUs (AMD EPYC).", "starting structures, relaxed by the learned potential PET-MAD-S 1.6 (96 atoms): 117 s on 4 vCPUs (AMD EPYC).", "relaxation with r²SCAN+rVV10 in our DFT code (96 atoms): 33 s on 16 vCPUs (AMD EPYC).", "r²SCAN+rVV10 relaxations in our DFT code, with searches for lower electronic states, 12 runs (96 to 97 atoms): 25 to 355 s each on 16 vCPUs (AMD EPYC, Intel Xeon).", "a search for resting places and paths, by the learned potential PET-MAD-S 1.6 (97 atoms): 1,418 s on 8 vCPUs (AMD EPYC).", "r²SCAN+rVV10 climbing elastic band in our DFT code, with a search for lower electronic states at its top, 3 runs (97 atoms): 689 to 3,381 s each on 16 vCPUs (AMD EPYC, Intel Xeon).", "single points in our DFT code, with searches for lower electronic states, by r²SCAN+rVV10, rev-vdW-DF2, RPBE, 5 runs (1 to 97 atoms): 53 to 237 s each on 16 vCPUs (AMD EPYC, Intel Xeon).", "HSE06+rVV10 single point in our DFT code, started from r²SCAN+rVV10's, with searches for lower electronic states, 5 runs (1 to 97 atoms): 14 to 30 s each on one H200.", "single points in our DFT code, with searches for lower electronic states, by r²SCAN+rVV10 (96 atoms): 76 s on 16 vCPUs (AMD EPYC).", "r²SCAN+rVV10 relaxation of the solid metal in our DFT code (1 atoms): 10 s on 8 vCPUs (AMD EPYC)."]}